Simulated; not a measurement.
{"formula": "SrCu2GeS4", "space_group": "P3_221", "property": "relaxed structure and formation energy", "method": {"name": "r²SCAN", "program": "our DFT code", "known_error": "On compounds other than oxides and halides in our tests, it missed measured formation enthalpies by 0.06 eV per atom and volumes by 1.6% on average. Its competing phases and elements may have used any of our builds. Put on one zero, their energies agreed within 0.13 meV per atom in nine of ten, but about one magnetic run in fifty ended in another state."}, "notes": ["The hull is built from a list of measured and predicted phases of these elements, in the same method. Most of those were relaxed by a learned potential and then loosely by DFT, which in a few left the potential's cell as it was.", "In our tests the cohesive energies of 22 transition metals missed by 0.4 eV per atom on average, and a compound carries its elements' errors in proportion.", "A label such as S1 counts that element's sites, in the structure's order.", "r²SCAN puts Cu's and Ag's filled d levels too high, so such a compound's gap is typically 0.6 to 1.1 eV too narrow, and can close."], "values": {"formation_energy_eV_per_atom": -0.944, "energy_above_hull_meV_per_atom": 0, "cohesive_energy_eV_per_atom": 4.1, "band_gap_eV": 1.53, "gap_is_direct": false, "least_direct_gap_eV": 1.55, "density_g_per_cm3": 4.17, "volume_Å3_per_atom": 20.68, "magnetic_order": "none", "dimensions_of_bonding": 3, "is_polar": false, "nearest_neighbours_Å": {"Ge–S": 2.23, "Cu–S": 2.29, "Sr–S": 3.11}, "neighbours": {"Sr": "8 S at 3.11 to 3.20 Å", "Cu": "4 S (2 at 2.29 and 2 at 2.34 Å) [CuS₄, with angles of 96 to 131°]", "Ge": "4 S (2 at 2.23 and 2 at 2.24 Å) [GeS₄ tetrahedron, angles 104 to 116°]", "S1": "1 Ge at 2.23 Å, 2 Cu at 2.29 and 2.34 Å and 2 Sr at 3.15 and 3.20 Å", "S2": "1 Ge at 2.24 Å, 2 Cu at 2.29 and 2.34 Å and 2 Sr at 3.11 and 3.12 Å"}, "shortest_distances_of_other_pairs_Å": {"Sr–Cu": 3.38, "Cu–Ge": 3.61, "Sr–Ge": 3.89}, "lowest_mixture_of_other_formulas": [{"formula": "Cu5Ge2S7", "space_group": "C2", "share_of_atoms": 0.7, "formation_energy_eV_per_atom": -0.427, "structure_is_by_analogy": true}, {"formula": "SrS", "space_group": "Fm-3m", "share_of_atoms": 0.2, "formation_energy_eV_per_atom": -2.464, "structure_is_from": "the Materials Project"}, {"formula": "Sr2GeS4", "space_group": "P2_1/m", "share_of_atoms": 0.087, "formation_energy_eV_per_atom": -1.635, "structure_is_from": "the Materials Project"}, {"formula": "Ge", "share_of_atoms": 0.013}], "energy_above_that_mixture_meV_per_atom": -9}, "measured": ["Measured at an unlisted temperature, in space group P3_2: a = 6.143 Å and c = 15.282 Å (Zeitschrift für Naturforschung B 34, 386, 1979; COD 7221249). The relaxed volume is 0.7% smaller. The relaxed crystal is more symmetric than the measured one: its cell's shape differs by strains of up to 0.3%, and its atoms are displaced by up to 0.09 Å.", "Measured on Cu2SrGeS4 (trigonal): band gap 2.8 eV.", "Measured on Cu2SrGeS4 (trigonal): density 4 g/cm³ (directly measured, not X-ray).", "Measured on Cu2SrGeS4 (trigonal): density 4 g/cm³ (directly measured density).", "Measured on Cu2SrGeS4 (trigonal): density 4.12 g/cm³ (calculated from X-ray cell).", "Measured on SrCu2GeS4 (P32): volume 20.81 Å³/atom (diffraction)."], "structure": {"cell": {"a": 6.138, "c": 15.208}, "sites": [["Sr", "3a", 0.4454, 0, "2/3"], ["Cu", "6c", 0.0752, 0.4237, 0.5782], ["Ge", "3b", 0.2854, 0, "1/6"], ["S", "6c", 0.0371, 0.5277, 0.948], ["S", "6c", 0.1022, 0.7674, 0.5022]], "relaxed_in": "r²SCAN", "before_relaxation": {"source": "a measured one from the Crystallography Open Database", "space_group": "P3_2", "cell": {"a": 6.143, "c": 15.282}, "sites": [["Sr", "3a", 0, 0.4467, 0], ["Cu", "3a", 0.0794, 0.4113, 0.2435], ["Cu", "3a", 0.4107, 0.0774, 0.0886], ["Ge", "3a", 0, 0.2843, 0.4997], ["S", "3a", 0.0303, 0.5178, 0.6137], ["S", "3a", 0.0991, 0.7645, 0.1699], ["S", "3a", 0.3327, 0.2342, 0.4956], ["S", "3a", 0.5123, 0.4692, 0.0519]]}}, "notes_on_the_results": {"notes": ["DFT reaches this structure both by itself and after a learned potential has taken the relaxation's first steps. No distortion of lower symmetry was looked for, except any that an order of spins or orbitals brings, so the crystal may be unstable against one.", "The crystal's relaxation began in space group P3_2 with 24 atoms in the primitive cell, and ended within 0.03 Å of the higher symmetry of space group P3_221.", "Through its 8 S, Sr shares faces with 2 Cu, edges with 4 Cu and 2 Ge, and corners with 8 Sr, 2 Cu and 4 Ge. Through its 4 S, Cu shares a face with 1 Sr, edges with 2 Sr, and corners with 1 Sr, 4 Cu (Cu–S–Cu 128 to 131°) and 4 Ge. Through its 4 S, Ge shares edges with 2 Sr, and corners with 4 Sr and 8 Cu.", "The formation energy is relative to fcc Sr (ferromagnetic in r²SCAN, unlike the real metal; the moments lower that metal by about 8 meV per Sr atom), fcc Cu, diamond Ge and orthorhombic S₈.", "An estimate puts this formula's other structure higher. It rests on a stored DFT result in ABINIT's r²SCAN, shifted by a fit to the scale of our DFT code's r²SCAN. Only the shift depends on a structure that a learned potential relaxed. The nearest is in space group I-42m, and is estimated to lie about 50 meV per atom higher.", "The relaxed crystal is itself among the listed phases, one from the Materials Project, and the Materials Project or the COD lists a sample in its space group.", "No moments survive from a start with parallel spins.", "The band gap is indirect, from a point near k = (0, 0, 0.17) to K. The least direct gap lies at Γ. Here k is in the reciprocal axes of the conventional cell."]}, "run_times": {"relaxation_and_ground_state": ["The learned potential PET-MAD, first guess at the structure, which DFT may not use (24 atoms): 18 s on 4 vCPUs (Intel Xeon).", "Our DFT code, r²SCAN single point (24 atoms, 32 k-points, spin-polarised): 41 s on 4 vCPUs (Intel Xeon 6975P-C).", "Our DFT code, r²SCAN single point (24 atoms, 32 k-points, spin-polarised): 37 s on 16 vCPUs (Intel Xeon).", "Our DFT code, r²SCAN relaxation (24 atoms, 32 k-points, 6 steps): 19 s on 16 vCPUs (Intel Xeon 6975P-C).", "Our DFT code, r²SCAN relaxation (24 atoms, 12 k-points, 4 steps): 15 s on 4 vCPUs (AMD EPYC 9R45).", "Our DFT code, r²SCAN relaxation (24 atoms, 72 k-points, 2 steps): 3 s on one H100 GPU.", "Our DFT code, r²SCAN single point with band energies, 2 runs (24 atoms, 32 k-points): 21 s (bands at 54 k-points) and 21 s (bands at 45 k-points) on 16 vCPUs (AMD EPYC).", "Our DFT code, r²SCAN single point with band energies (24 atoms, 32 k-points, bands at 9 k-points): 54 s on 4 vCPUs (Intel Xeon Platinum 8488C).", "Together these used 35 vCPU-minutes and 3 s of an H100."]}}